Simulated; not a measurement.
{"formula": "Co2FeAl", "space_group": "Fm-3m", "property": "dilute substitutional solute", "of": {"solute": "Mo"}, "method": {"name": "r²SCAN supercell, relaxed in a fixed cell and corrected for its strain", "program": "dft", "known_error": "In pure non-magnetic metals, plain r²SCAN missed 22 measured heats of solution by 0.13 eV on average and up to 0.5, 32 changes of volume by 0.6 Å³ and up to 3.8, with transition metals' the worst, and 18 bindings with a vacancy by 0.07 eV and up to 0.2, and all three heats at saturation were 0.3 to 0.7 eV too high; no compound was checked; no magnet was checked in this functional."}, "notes": ["Those differ slightly, which adds to the error of any difference between the runs, and can by itself fail a check.", "One atom of Mo took the place of one of Fe or Al or Co in a ferromagnetic supercell of 64 atoms that repeats every 9.8 Å, and the atoms were relaxed in the fixed cell. Each of three unlike sites was calculated.", "No site between the atoms was calculated. Each relaxation kept its starting symmetry, so a lower form with less would have been missed. Zero-point motion and the entropy of vibrations are left out.", "The remaining notes are on the crystal's structure and ground state.", "r²SCAN can give a metal moments that are too large, or that the real one lacks, and can choose the wrong order."], "values": {"replaces": "Fe", "heat_of_solution_from_its_element_eV": 0.37, "chemical_potential_of_the_replaced_atom_for_that_heat_from_its_element_eV": -0.5, "heat_of_solution_at_saturation_eV": 0.37, "change_of_volume_Å3_per_solute_atom": 6.2}, "structure": {"cell": {"a": 5.659}, "sites": [["Co", "8c", 0.25, 0.25, 0.25], ["Fe", "4a", 0, 0, 0], ["Al", "4b", 0.5, 0.5, 0.5]], "relaxed_in": "r²SCAN", "starting_structure": "a calculated one from the Materials Project"}, "ground_state": {"method": "r²SCAN", "program": "dft", "energy_above_hull_meV_per_atom": 0, "magnetic_order": "ferromagnetic"}, "notes_on_the_results": {"notes": ["Its heat of solution on Fe is 0.37 eV, counted from bcc Mo (space group Im-3m). That is for the growth of the host that favours the solute most, with a chemical potential, counted from the element at 0 K, of −0.50 eV for Fe, in equilibrium with elemental Co and solid CoAl from the Materials Project. It would be 0.52 eV on Al and 1.43 eV on Co, in the growth that favours each. So those differences aren't site preferences. In a growth in which the host is poorest in Fe, the Mo prefers the site of Fe to that of Al by 0.20 eV. In a growth in which the host is poorest in Al, the Mo prefers the site of Fe to that of Al by 0.11 eV. In a growth in which the host is poorest in Co, the Mo prefers the site of Fe to that of Al by 0.20 eV. None of the compounds of Mo that were calculated would form first in that growth, so the heat at saturation is the same. The higher that is, the less dissolves.", "Relaxing moves the nearest atoms: 8 Co by 0.01 Å outwards on average; 6 Al by 0.03 Å outwards on average. By the cell's stress and the host's bulk modulus, each atom of Mo would swell the crystal by 6.2 Å³, or 55% of a mean atom's volume. For the fixed cell's strain, 0.02 eV has been taken off its energy there. The Mo has next to no moment. It changes the crystal's net moment by −2.29 μB."]}, "run_times": {"this_property": ["Choice of a supercell: 3 s on 16 vCPUs (Intel Xeon).", "r²SCAN single point, 3 runs (4 atoms, 3,456 k-points, spin-polarised): 8 to 10 s each on 4 vCPUs, summing to 27 s.", "r²SCAN single point, 8 runs (64 atoms, spin-polarised): from 24 s (3×3×3 k-mesh) to 2.9 min (6×6×6 k-mesh) on 16 vCPUs (AMD EPYC), summing to 8.0 min.", "r²SCAN relaxation in a fixed cell, 6 runs (64 atoms, 3×3×3 k-mesh, spin-polarised): from 31 s (4 steps) to 76 s (5 steps) on 16 vCPUs (AMD EPYC), summing to 4.6 min.", "r²SCAN single point (64 atoms, 3×3×3 k-mesh, spin-polarised): 1.9 min on 16 vCPUs (AMD EPYC).", "Together these used 3.9 vCPU-hours.", "Its runs, timed or not, include those on the perfect crystal, but not any shared ones behind its elements' energies and its competing phases."]}}